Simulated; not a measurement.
{"material": "amorphous B₆₈H₃₂ at 1.469 g/cm³", "family": "covalent amorphous films", "design": {"base": "B", "second": "H", "second_percent": 32, "third": null, "third_percent": 0, "fourth": null, "fourth_percent": 0, "packing": 72}, "nominal_atomic_percent": {"B": 68.0, "H": 32.0}, "method": "One cell of this glass, which learned potentials quenched from the melt and DFT then relaxed. One cell's values scatter about the glass's. Springs hindered gas molecules from forming while it was hot, and where there is Si they also hinder any O from bonding to C or H. The density is an input. So fast a quench leaves far more dangling bonds than a real film has, and the composition may really crystallise or unmix. VASP then calculated the cells in r²SCAN+rVV10 at one k-point, without spin. A cell counts as relaxed if no force is over 0.15 eV/Å. A learned potential proposes how the ions follow a strain or a field, and directions in which it slides are pinned. That can leave one cell's modulus a fifth too high. The moduli are Voigt's averages, an upper bound. Neighbours are counted within 0.4 Å of the sum of their covalent radii but not across four-membered rings, and their means are over the atoms other than hydrogen. The mean bond length averages each kind of bond's median, and leaves out bonds to hydrogen. The formation energy is from the elements' crystals and molecules, whose runs had their own cutoff and k-meshes, with no correction. The electrons' responses are plain r²SCAN's. The spectrum is of independent electrons on a finer mesh, with the empty bands raised by HSE06's shift. The index is at 633 nm, from ε∞ in a finite field, with that spectrum's dispersion. A defect's absorption can pull a cell's index below √ε∞.", "check_against_measurements": {"summary": "Against measurements on deposited films, at their measured densities, this method's mean error, and its root-mean-square error in a change, were: Young's modulus 15% high and 31% (9 cases, and 4 with no value); index 31% high and 76% (10 cases, and 7 with no value); dielectric constant κ 4% low and 23% (13 cases, and 1 with no value). Over amorphous materials of all sorts, they were 1% high and 2% for 50 bond lengths, and 1% high and 13% for 53 coordination numbers. The index did no better than predicting no change. No formation energy or thermal conductivity was compared.", "properties": {"Young's modulus": {"bar": "missed, with an error in a change of 31%, against a bar of 22% and 143% for predicting no change", "least_change_taken_as_resolved": "37%"}, "dielectric constant κ": {"bar": "missed, with an error in a change of 23%, against a bar of 15% and 40% for predicting no change", "least_change_taken_as_resolved": "27%"}, "mean bond length": {"bar": "missed, with an error in a change of 2.7% among films, against a bar of 2% and 22% for predicting no change", "least_change_taken_as_resolved": "4%"}, "mean coordination number": {"bar": "missed, with an error in a change of 13% (15% among films), against a bar of 10% and 69% for predicting no change", "least_change_taken_as_resolved": "17%"}}, "failed": {"refractive index": "an error in a change of 76%, against a bar of 3.5% and 18% for predicting no change"}}, "atoms_in_the_cell": {"B": 87, "H": 41}, "density_g_per_cm3": 1.469, "youngs_modulus_gpa": 63.302, "mean_coordination": 5.92, "mean_bond_length_angstrom": 1.784, "formation_energy_ev_per_atom": 0.102, "pressure_gpa": -0.844, "bulk_modulus_gpa": 37.903, "shear_modulus_gpa": 25.909, "hse06_gap_between_levels_at_gamma_ev": 0.682, "failures": ["It gave no response to a field. Its ε∞ was very uneven or far too large, as a level in the gap can make it, and is left out."], "structure_from_the_learned_potential": {"cubic_cell_side_angstrom": 10.353, "positions_angstrom": {"B": [[10.223, 10.023, 7.9], [10.333, 5.532, 6.758], [8.306, 5.983, 3.003], [9.203, 2.666, 0.174], [3.702, 2.752, 3.975], [0.581, 6.794, 0.567], [4.591, 9.799, 1.0], [5.893, 0.173, 8.767], [8.687, 6.671, 8.924], [8.077, 5.302, 1.413], [8.886, 9.445, 0.001], [7.274, 8.334, 2.601], [1.549, 5.646, 3.614], [9.859, 3.65, 3.505], [1.519, 3.53, 9.125], [8.854, 7.546, 3.036], [0.241, 4.549, 8.431], [7.996, 4.191, 7.834], [7.456, 9.032, 0.942], [10.295, 5.184, 0.898], [9.514, 4.901, 2.389], [0.482, 0.579, 9.286], [7.579, 10.057, 2.552], [3.046, 9.323, 0.491], [10.065, 8.768, 3.358], [2.608, 8.533, 9.315], [2.258, 10.191, 9.567], [7.421, 0.784, 8.154], [6.005, 9.432, 0.049], [0.432, 1.304, 7.691], [4.473, 5.458, 3.263], [10.277, 8.363, 0.154], [7.914, 5.141, 9.265], [3.56, 0.771, 0.214], [8.154, 1.204, 6.53], [4.664, 1.521, 9.214], [8.789, 0.031, 1.373], [10.227, 7.786, 1.883], [1.137, 5.285, 5.49], [8.85, 0.093, 8.983], [0.881, 3.088, 7.371], [3.477, 3.517, 5.574], [9.565, 2.22, 6.974], [8.611, 7.723, 10.278], [0.833, 9.152, 9.061], [9.691, 5.454, 9.647], [4.949, 9.402, 7.561], [4.427, 0.677, 7.71], [7.59, 5.884, 7.723], [2.376, 6.434, 5.108], [0.969, 3.981, 4.297], [6.982, 4.639, 0.23], [0.121, 6.381, 8.372], [8.56, 10.032, 7.341], [8.368, 1.788, 9.299], [5.645, 8.635, 8.934], [9.128, 6.701, 7.2], [9.474, 0.93, 0.028], [8.37, 9.036, 3.799], [2.104, 2.67, 4.616], [9.289, 10.307, 2.976], [4.041, 3.864, 2.711], [7.942, 3.48, 9.714], [3.145, 9.698, 7.891], [3.139, 6.502, 3.577], [9.732, 3.569, 1.431], [10.347, 9.556, 1.719], [1.707, 3.688, 5.934], [4.443, 8.296, 10.259], [3.086, 1.051, 8.718], [5.443, 0.706, 0.156], [0.557, 6.15, 2.244], [1.652, 1.93, 8.604], [8.652, 5.148, 6.463], [0.145, 3.887, 10.117], [2.933, 5.196, 2.418], [7.845, 3.485, 1.143], [8.126, 7.216, 1.521], [2.285, 3.522, 3.025], [1.103, 7.498, 9.414], [4.047, 5.726, 4.987], [4.738, 4.106, 4.332], [2.757, 5.096, 6.183], [7.997, 2.417, 7.779], [9.587, 3.905, 7.186], [4.05, 8.161, 8.405], [9.843, 0.547, 6.444]], "H": [[0.976, 10.186, 1.576], [4.535, 7.25, 0.473], [7.518, 1.324, 5.542], [3.081, 1.574, 0.951], [6.098, 1.47, 0.787], [2.548, 4.09, 9.337], [9.109, 7.656, 6.515], [2.77, 5.44, 1.265], [7.065, 3.324, 7.397], [10.294, 0.344, 5.377], [4.955, 2.679, 9.182], [2.204, 7.516, 5.572], [6.531, 7.891, 8.682], [9.04, 2.884, 3.859], [9.711, 0.944, 3.464], [7.325, 5.636, 3.575], [4.695, 9.713, 2.181], [7.323, 2.821, 1.975], [8.207, 4.982, 5.379], [6.223, 7.896, 2.941], [6.698, 0.45, 2.818], [1.727, 3.003, 2.092], [1.728, 1.542, 4.66], [3.202, 7.609, 3.148], [8.053, 9.089, 4.932], [5.402, 6.007, 2.778], [2.465, 8.967, 1.454], [3.944, 7.109, 7.868], [4.591, 1.246, 6.688], [5.855, 3.889, 4.684], [4.544, 3.392, 1.746], [5.375, 9.167, 6.477], [4.877, 6.233, 5.672], [8.007, 9.041, 7.051], [4.16, 1.66, 3.869], [3.027, 5.364, 7.308], [4.096, 3.08, 6.482], [5.808, 4.748, 0.308], [2.402, 9.597, 6.964], [0.609, 8.661, 4.129], [6.518, 6.275, 7.412]]}}, "structure_relaxed_by_dft": {"cubic_cell_side_angstrom": 10.353, "positions_angstrom": {"B": [[10.133, 10.089, 7.919], [10.319, 5.72, 6.643], [8.409, 5.911, 2.89], [9.27, 2.662, 0.095], [3.664, 2.694, 3.964], [0.523, 6.79, 0.61], [4.562, 9.717, 1.097], [5.813, 0.275, 8.921], [8.66, 6.67, 8.936], [7.812, 5.257, 1.558], [8.842, 9.502, 10.311], [7.291, 8.401, 2.664], [1.594, 5.646, 3.502], [9.915, 3.599, 3.49], [1.659, 3.77, 8.983], [8.755, 7.491, 3.129], [0.388, 4.722, 8.291], [7.936, 4.268, 7.768], [7.521, 9.169, 1.058], [0.141, 5.146, 0.75], [9.573, 4.842, 2.245], [0.583, 0.576, 9.41], [7.734, 10.102, 2.639], [3.206, 8.886, 0.268], [10.146, 8.602, 3.422], [2.365, 8.472, 9.096], [2.24, 10.033, 9.582], [7.302, 0.88, 8.229], [6.059, 9.523, 0.22], [0.13, 1.426, 7.96], [4.52, 5.361, 3.209], [10.275, 8.393, 0.169], [7.839, 5.152, 9.223], [3.475, 0.621, 0.285], [8.018, 1.324, 6.571], [4.526, 1.537, 9.355], [8.987, 10.325, 1.429], [10.113, 7.699, 1.897], [1.129, 5.38, 5.389], [8.687, 0.126, 8.971], [0.965, 3.33, 7.382], [3.487, 3.549, 5.545], [9.325, 2.384, 7.223], [8.59, 7.753, 10.284], [0.769, 9.207, 9.057], [9.674, 5.331, 9.51], [4.856, 9.427, 7.763], [4.304, 0.717, 7.817], [7.531, 5.962, 7.699], [2.444, 6.473, 5.008], [0.97, 4.048, 4.245], [6.945, 4.598, 0.226], [0.051, 6.456, 8.291], [8.443, 10.132, 7.314], [8.766, 1.909, 9.039], [5.724, 8.739, 9.049], [9.031, 6.779, 7.17], [9.591, 0.899, 0.07], [8.442, 9.022, 3.87], [2.059, 2.691, 4.594], [9.475, 10.22, 3.038], [4.034, 3.776, 2.653], [7.908, 3.489, 9.635], [3.076, 9.762, 7.914], [3.188, 6.453, 3.459], [9.869, 3.613, 1.262], [0.165, 9.387, 1.874], [1.699, 3.77, 5.864], [4.898, 8.267, 0.181], [2.922, 1.051, 8.888], [5.307, 0.744, 0.305], [0.575, 6.107, 2.161], [1.592, 2.088, 8.636], [8.605, 5.232, 6.42], [0.277, 3.818, 10.024], [3.001, 5.126, 2.339], [7.92, 3.414, 1.07], [8.186, 7.283, 1.524], [2.248, 3.525, 2.985], [0.965, 7.498, 9.29], [4.072, 5.636, 4.933], [4.745, 4.017, 4.267], [2.735, 5.148, 6.11], [7.679, 2.516, 7.862], [9.697, 4.041, 7.047], [4.065, 8.135, 8.868], [9.735, 0.733, 6.527]], "H": [[1.236, 9.866, 1.691], [5.075, 7.204, 0.686], [7.404, 1.478, 5.567], [2.858, 1.25, 1.086], [5.866, 1.556, 0.971], [2.744, 4.229, 9.148], [8.974, 7.762, 6.53], [2.886, 5.374, 1.182], [6.963, 3.482, 7.276], [10.232, 0.669, 5.463], [4.745, 2.708, 9.306], [2.357, 7.574, 5.457], [6.611, 8.086, 8.608], [9.118, 2.749, 3.732], [9.961, 0.831, 3.518], [7.224, 5.362, 2.849], [4.51, 9.683, 2.283], [7.489, 2.739, 1.944], [8.134, 5.046, 5.34], [6.222, 7.995, 2.979], [6.901, 0.562, 2.877], [1.685, 2.942, 2.07], [1.627, 1.582, 4.646], [3.316, 7.554, 3.022], [8.14, 9.101, 5.005], [5.449, 5.933, 2.745], [2.614, 8.259, 1.094], [4.059, 7.008, 8.474], [4.435, 1.265, 6.78], [5.871, 3.728, 4.561], [4.518, 3.262, 1.695], [5.205, 9.09, 6.674], [4.906, 6.219, 5.562], [7.886, 9.151, 6.994], [4.091, 1.584, 3.877], [2.96, 5.483, 7.226], [4.042, 3.081, 6.484], [5.755, 4.605, 0.306], [2.425, 9.629, 6.925], [0.597, 8.41, 4.271], [6.458, 6.347, 7.377]]}}, "run_times": ["melt and quenches on learned NEPs in LAMMPS, and an anneal on PET-MAD-S 1.6, 6 runs (128 atoms): 4,675 to 6,963 s each on 4 vCPUs (AMD EPYC).", "r²SCAN+rVV10 relaxation in VASP, 5 runs (128 atoms): 618 to 1,333 s each on 16 vCPUs (AMD EPYC, Intel Xeon).", "r²SCAN response to a field in VASP, 3 runs (128 atoms): 707 to 1,376 s each on 16 vCPUs (AMD EPYC).", "r²SCAN+rVV10 force constants in VASP, 3 runs (128 atoms): 551 to 590 s each on 16 vCPUs (AMD EPYC, Intel Xeon).", "r²SCAN+rVV10 elastic constants in VASP, 5 runs (128 atoms): 663 to 1,547 s each on 16 vCPUs (AMD EPYC, Intel Xeon).", "HSE06 levels in VASP, 3 runs (128 atoms): 53 to 78 s each on 16 vCPUs (AMD EPYC).", "r²SCAN optical spectrum in VASP, 3 runs (128 atoms): 180 to 259 s each on 16 vCPUs (AMD EPYC, Intel Xeon)."]}